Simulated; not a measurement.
{"formula": "DyMoO4Cl", "space_group": "C2/m", "property": "point defect", "of": {"defect": "Zr on Dy's site"}, "method": {"name": "DD-RSH-CAM supercell at one k-point, with the atoms held where r²SCAN left them after a search in PBEsol, and corrected for its size", "program": "VASP 6.6.1, with our DFT code for the band gap and the permittivities, and pydefect 0.10.1 for the correction", "known_error": "Seventeen donors' levels were 0.19 eV from measured ones on average, but the six deeper than 0.1 eV were 0.4 off and the worst 1.7."}, "notes": ["Charges from +1 to −1 were calculated, in a supercell of 56 atoms whose images lie 9.9 Å apart. There, at one mean-value k-point, away from Γ, VASP relaxed eleven defect structures with PBEsol, and then, with r²SCAN, the best at each charge that the defect held. A relaxation stops, often at its first step in the second functional, once it is predicted to gain under 4 meV more in the first or 8 meV in the second, and that gain is counted. One that runs out of steps may have up to 50 meV left. The size correction (after Kumagai and Oba) uses a static permittivity of 8.2 to 9.9 by axis.", "Only the nearest neighbours are listed, so longer bonds may be left out.", "The remaining notes are on the crystal's structure and ground state.", "Dy is calculated as trivalent, with its 4f electrons held in the core, so their moment and levels are left out. Its PAW file is pslibrary's, regenerated with an added f projector that was set by agreement with VASP.", "The gap in r²SCAN is usually too narrow, but the 4f levels that are left out, above all Pr's and Tb's, can really lie inside a wide gap, and make the real one narrower still."], "caution": "Some of these results are doubtful; see the notes after them.", "values": {"host_band_gap_eV": 5.23, "stable_charges": [1, 0], "further_charges_may_be_stable": true, "transition_levels": [{"charges": "+1/0", "above_valence_band_eV": 3.54, "below_conduction_band_eV": 1.69}]}, "structure": {"cell": {"a": 10.223, "b": 7.224, "c": 6.82, "beta": 107.25}, "sites": [["Dy", "4i", 0.2229, 0, 0.1105], ["Mo", "4i", 0.3625, 0, 0.7315], ["O", "4i", 0.2953, 0, 0.4654], ["O", "4i", 0.4584, 0, 0.2007], ["O", "8j", 0.1997, 0.3106, 0.1529], ["Cl", "4i", 0.0092, 0, 0.7636]], "relaxed_in": "r²SCAN", "starting_structure": "a calculated one from the Materials Project"}, "ground_state": {"method": "r²SCAN", "program": "our DFT code", "energy_above_hull_meV_per_atom": 0, "magnetic_order_without_4f_moments": "none"}, "notes_on_the_results": {"notes": ["VASP then ran DD-RSH-CAM on three of the defect's structures and on the perfect cell, with the atoms held. Those are the states that were stable in r²SCAN or might become so, with any other spin that lay lowest in PBEsol but that neither of the two could hold, and the hybrid hasn't tested any other charge. The valence-band top is the perfect cell's highest level, moved by r²SCAN's step from its k-point to the true top, and the gap of 5.2 eV is DD-RSH-CAM's by our DFT code. The 4f electrons of Dy are held in the core, so any band edge, level or trapping that they would bring is left out. DD-RSH-CAM's share of exact exchange falls from 100% at short range to 28% at long range, which is the inverse of the crystal's electronic permittivity, and is half way between at 0.4 Å. Where a band edge is made of d levels whose shell isn't full, DD-RSH-CAM's gap can be far too wide: by 1 to 3 eV in the monoxides from MnO to NiO (Liu et al., 2020, J. Phys.: Condens. Matter 32, 015502). In our tests it is 0.7 eV too wide in TiO₂, whose shell is empty, and in LiCoO₂, whose cobalt has no moment, it is 6.5 eV where HSE06 gives 4.2.", "As the Fermi level rises through the gap, the defect's charge goes from +1 to 0. (+1/0) lies 3.54 eV above the valence-band top and 1.69 eV below the conduction-band bottom. No negative state was found to be stable in the gap (but no starting structure put a second electron into the first one's distortion).", "Counting from the valence-band top, the study from r²SCAN's energies, in HSE06's gap of 3.8 eV, has (+1/0) at 2.38 eV. That puts (+1/0) 1.42 eV below HSE06's conduction-band bottom. That study's energy at a charge of 0 isn't plain r²SCAN's, whose self-interaction tends to spread a carrier. The trapped electron's energy is taken from its orbital, as calculated in the same structure without that carrier.", "At a charge of +1, it has 6 O at 2.13 to 2.52 Å and 2 Cl at 2.57 to 2.68 Å, where Dy had 6 O at 2.28 to 2.56 Å and 2 Cl at 2.70 to 2.75 Å. At a charge of 0, with one unpaired electron and 86% of the atoms' spin on one Mo, it has 6 O at 2.17 to 2.27 Å and 2 Cl at 2.63 to 2.75 Å, where Dy had 6 O at 2.28 to 2.56 Å and 2 Cl at 2.70 to 2.75 Å.", "At a charge of 0, DD-RSH-CAM leaves a force of 1.0 eV/Å, net of any in the perfect cell, on an atom, so that state might gain up to some tenths of an eV by relaxing. With self-interaction taken out, the study in r²SCAN traps an electron 1.42 eV from the conduction-band bottom, at a charge of 0. Methods can differ by half an eV or more on such a carrier, even on one structure.", "Where Zr has a partly filled d or f shell, its levels are less sure, since its structures and spins come from semilocal functionals, and a hybrid too can misplace such a shell. At a charge of −1 the extra electrons spread widely from each of the search's usual starting structures that settled in PBEsol, whose conduction band lies too low. So four distorted starting structures were relaxed again at a k-point where that band lies 0.19 eV higher. None gave a settled structure with those electrons localised in the gap. A DX centre isn't ruled out."]}, "run_times": {"this_property": ["Our DFT code, r²SCAN DFPT permittivity and Born charges with their ground state (14 atoms, 48 k-points): 77 s on 16 vCPUs (AMD EPYC).", "Our DFT code, RPA@r²SCAN dielectric matrix at one q-point with its ground state (14 atoms, 4 k-points, 1,003 empty bands, 150 eV screening cutoff): 14 s on 16 vCPUs (AMD EPYC).", "Our DFT code, DD-RSH-CAM single point (14 atoms, 48 k-points): 39 s on 16 vCPUs (AMD EPYC).", "Our DFT code, DD-RSH-CAM's screened stand-in single point with band energies (14 atoms, 48 k-points, bands at 5 k-points): 86 s on 16 vCPUs (AMD EPYC).", "Our DFT code, r²SCAN single point (14 atoms, 48 k-points): 18 s on 4 vCPUs (Intel Xeon).", "Our DFT code, HSE06 single point with band energies (14 atoms, 48 k-points, bands at 5 k-points): 2.0 min on 16 vCPUs (Intel Xeon).", "Our DFT code, r²SCAN single point with band energies (14 atoms, 84 k-points, bands at 4 k-points): 22 s on 4 vCPUs (Intel Xeon).", "Our DFT code, r²SCAN DFPT Γ-point phonons, permittivity and Born charges with their ground state (14 atoms, 48 k-points): 9.4 min on 16 vCPUs (Intel Xeon).", "pydefect, finite-size charge corrections, 21 runs: 2 to 4 s each on 4 vCPUs, summing to 51 s.", "Its runs, timed or not, include those on the perfect crystal, and the semilocal search for the defect's structures."]}}